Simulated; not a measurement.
{"formula": "Fr2Zn2Se3", "space_group": "C2/m", "property": "spin–orbit splittings at the band edges", "method": {"name": "r²SCAN with spin–orbit coupling", "program": "dft", "known_error": "In our tests on 11 semiconductors with no atom heavier than tellurium, r²SCAN's split-off energies were typically 5% under the measured ones (in Carrier and Wei, arXiv:cond-mat/0403409), while its gaps are usually too narrow, and its spin splittings have had only one test against measurement (Sakano et al., arXiv:1205.3005)."}, "notes": ["The bands, and so the gap, were made self-consistent with spin–orbit coupling, with no atom moved.", "The crystal has an inversion, which with time reversal keeps every level twofold, so no band's spins are split.", "The remaining notes are on the crystal's structure and ground state.", "Nearly all the compounds of Fr from which the hull is built are copies of like elements' compounds, so a missing competing phase is likelier than usual.", "The gap in r²SCAN+rVV10 is typically 20 to 30% too narrow, by our tests."], "structure": {"cell": {"a": 13.786, "b": 4.193, "c": 9.048, "beta": 123.82}, "sites": [["Fr", "4i", 0.4242, 0, 0.6435], ["Zn", "4i", 0.1929, 0, 0.0619], ["Se", "2a", 0, 0, 0], ["Se", "4i", 0.1936, 0, 0.7816]], "relaxed_in": "r²SCAN+rVV10", "starting_structure": "a guess, made by putting other elements into a known structure and scaling its cell"}, "values": {"r²SCAN_gap_without_the_coupling_eV": 1.63, "r²SCAN_gap_with_the_coupling_eV": 1.6, "valence_top_at": "Γ", "conduction_bottom_at": "Γ", "valence_spin_splitting_meV": 0, "valence_spin_splitting_coefficient_α_eV_Å": 0, "conduction_spin_splitting_meV": 0, "conduction_spin_splitting_coefficient_α_eV_Å": 0}, "ground_state": {"method": "r²SCAN+rVV10", "program": "dft", "energy_above_hull_meV_per_atom": 64, "magnetic_order": "none"}, "notes_on_the_results": {"notes": ["Without the coupling, neither edge is a threefold level that lies clear of the other bands, so no split-off energy is given."]}, "run_times": {"this_property": ["r²SCAN single point, 2 runs (7 atoms): 13 s (48 k-points) and 20 s (200 k-points) on 4 vCPUs.", "r²SCAN single point with band energies, 2 runs (7 atoms, 48 k-points): 14 s (bands at 10 k-points) and 17 s (bands at 88 k-points) on 4 vCPUs.", "r²SCAN+SOC single point with band energies (7 atoms, 48 k-points, with a search for the band edges over many further k-points): 3.4 min on 16 vCPUs (Intel Xeon).", "Together these used 58 vCPU-minutes."]}}